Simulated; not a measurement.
{"formula": "Ni3V2O8", "space_group": "Cmce", "property": "the elastic constants, and the bulk, shear and Young's moduli", "method": {"name": "small strains, starting from the crystal as relaxed in PBEsol", "program": "our DFT code", "run_in": "PBEsol", "as_run": ["Our DFT code strained the relaxed crystal, in PBEsol."], "in_general": "The cell is strained slightly along each independent direction, its atoms are relaxed, and the elastic constants are read from the stresses, in the ground state's own method and magnetic order. The moduli are Hill's means for a dense polycrystal at 0 K. They say how a perfect crystal gives at first, and nothing of when it yields or breaks. Our DFT code, VASP or ABINIT gives the forces and stresses, and our own scripts fit the constants to them. Outside our DFT code they also relax the atoms, and they correct VASP's stress for its cutoff."}, "notes": ["Our DFT code strained the relaxed crystal, in PBEsol."], "values": {"bulk_modulus_in_GPa": 148, "shear_modulus_in_GPa": 66, "Young's_modulus_in_GPa": 173}, "structure": {"cell": {"a": 5.81, "b": 11.316, "c": 8.123}, "sites": [["Ni", "4a", 0, 0, 0], ["Ni", "8e", 0.25, 0.1292, 0.25], ["V", "8f", 0, 0.1253, 0.6175], ["O", "8f", 0, -0.0001, 0.2455], ["O", "8f", 0, 0.246, 0.232], ["O", "16g", 0.2399, 0.1179, 0.4952]], "relaxed_in": "PBEsol", "starting_structure": "a measured one from the Crystallography Open Database"}, "notes_on_the_results": {"notes": ["Elastic constants in GPa (atoms relaxed under strains of about 1%, x along a and y in the plane of a and b, averaged over magnetic domains): C₁₁ = 233, C₁₂ = 106, C₁₃ = 101, C₂₂ = 249, C₂₃ = 102, C₃₃ = 234, C₄₄ = 60.7, C₅₅ = 70.9, C₆₆ = 65.0.", "A polycrystal, by Hill's mean: bulk modulus 148 GPa, shear modulus 66.3 GPa, Young's modulus 173 GPa, Poisson's ratio 0.31."]}, "run_times": {"this_calculation": ["Our DFT code, PBEsol relaxation in a fixed cell for the elastic constants, 9 runs (26 atoms, 210 k-points, spin-polarised): from 38 s (2 steps) to 4.8 min (5 steps) on 16 vCPUs, summing to 16 min."]}}